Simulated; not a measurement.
{"series": "A surface atom takes its neighbour's end group and leaves with two (the surface: Si(100)-(2×1), with one X on each dimer atom; the site: 1; the atom's end groups: X; the atom's bonds to the solid: 3; the reacting element: Ge; the group that moves: X)", "what_changes": "the halogen X", "about": "These values are gathered from the members' own records, and the series may have further members that aren't given here. A pair of members is compared in the methods that have both. The methods disagree on it if two put it in opposite orders, each by more than any stated margin, and it's otherwise too close to tell if one is within that margin. Signs are counted likewise. A percentage is null where the mean size is within the margin. Agreement between methods doesn't show that they're right.", "quantities": [{"quantity": "the largest rise on the whole way from the reactants to the products, any desorption included, in eV", "methods_and_checks": ["Plane-wave PAW DFT on slabs in the DFT code, with no zero-point terms. A learned potential proposed the structures, r²SCAN+rVV10 converged them, and any other method is a single point on those. Against seven measured activation energies of eliminations from silanes, halodisilanes and germanes in the gas, r²SCAN+rVV10 with zero-point terms was off by 0.18 eV on average (8%), and missed our mark on the changes between like reactions (0.28 eV off, or about 100% of their mean size). On those molecules ωB97M-V (7%) and CCSD(T) (5%) met our marks. Taking SiF₂, SiCl₂, GeCl₂ or GeBr₂ out of a whole dimer on a perfect (100) terrace needed about twice the energy that their measured desorption temperatures imply (2.1 eV or 93% more, for an assumed prefactor of 10¹⁴ per second), which missed our mark, so a real face probably loses them by another route. RPBE has no dispersion term, so can put a state that dispersion binds, as it does a large adsorbed molecule, far too high. The methods' agreement is therefore also counted without it."], "members": [{"member": "F", "note": "Its own record lists a doubt.", "r²SCAN+rVV10": 4.91, "HSE06-D3(BJ)": 4.92, "rev-vdW-DF2": 4.06, "RPBE": 3.55}, {"member": "Cl", "note": "Its own record lists a doubt.", "r²SCAN+rVV10": 5.09, "HSE06-D3(BJ)": 5.26, "rev-vdW-DF2": 4.28, "RPBE": 3.5}], "agreement": {"margin": 0.03, "all methods but RPBE": {"on_each_member's_sign": {"agree": 2, "disagree": 0}, "on_each_pair's_order": {"agree": 1, "disagree": 0}}, "all methods": {"on_each_member's_sign": {"agree": 2, "disagree": 0}, "on_each_pair's_order": {"agree": 0, "disagree": 1}}, "HSE06-D3(BJ) against r²SCAN+rVV10": {"on_each_member's_sign": {"agree": 2, "disagree": 0}, "on_each_pair's_order": {"agree": 1, "disagree": 0}, "mean_difference": 0.09, "mean_absolute_difference_as_percent_of_the_mean_size": 1.8, "mean_absolute_difference_in_changes_between_members_as_percent_of_their_mean_size": 88.9}, "rev-vdW-DF2 against r²SCAN+rVV10": {"on_each_member's_sign": {"agree": 2, "disagree": 0}, "on_each_pair's_order": {"agree": 1, "disagree": 0}, "mean_difference": -0.83, "mean_absolute_difference_as_percent_of_the_mean_size": 16.6, "mean_absolute_difference_in_changes_between_members_as_percent_of_their_mean_size": 22.2}, "RPBE against r²SCAN+rVV10": {"on_each_member's_sign": {"agree": 2, "disagree": 0}, "on_each_pair's_order": {"agree": 0, "disagree": 1}, "mean_difference": -1.48, "mean_absolute_difference_as_percent_of_the_mean_size": 29.5, "mean_absolute_difference_in_changes_between_members_as_percent_of_their_mean_size": 127.8}}}, {"quantity": "the reaction energy, in eV", "methods_and_checks": ["Plane-wave PAW DFT on slabs in the DFT code, with no zero-point terms. A learned potential proposed the structures, r²SCAN+rVV10 converged them, and any other method is a single point on those. Against seven measured activation energies of eliminations from silanes, halodisilanes and germanes in the gas, r²SCAN+rVV10 with zero-point terms was off by 0.18 eV on average (8%), and missed our mark on the changes between like reactions (0.28 eV off, or about 100% of their mean size). On those molecules ωB97M-V (7%) and CCSD(T) (5%) met our marks. Taking SiF₂, SiCl₂, GeCl₂ or GeBr₂ out of a whole dimer on a perfect (100) terrace needed about twice the energy that their measured desorption temperatures imply (2.1 eV or 93% more, for an assumed prefactor of 10¹⁴ per second), which missed our mark, so a real face probably loses them by another route. RPBE has no dispersion term, so can put a state that dispersion binds, as it does a large adsorbed molecule, far too high. The methods' agreement is therefore also counted without it."], "members": [{"member": "F", "note": "Its own record lists a doubt.", "r²SCAN+rVV10": 4.91, "HSE06-D3(BJ)": 4.92, "rev-vdW-DF2": 4.06, "RPBE": 3.55}, {"member": "Cl", "note": "Its own record lists a doubt.", "r²SCAN+rVV10": 5.09, "HSE06-D3(BJ)": 5.26, "rev-vdW-DF2": 4.28, "RPBE": 3.37}], "agreement": {"margin": 0.03, "all methods but RPBE": {"on_each_member's_sign": {"agree": 2, "disagree": 0}, "on_each_pair's_order": {"agree": 1, "disagree": 0}}, "all methods": {"on_each_member's_sign": {"agree": 2, "disagree": 0}, "on_each_pair's_order": {"agree": 0, "disagree": 1}}, "HSE06-D3(BJ) against r²SCAN+rVV10": {"on_each_member's_sign": {"agree": 2, "disagree": 0}, "on_each_pair's_order": {"agree": 1, "disagree": 0}, "mean_difference": 0.09, "mean_absolute_difference_as_percent_of_the_mean_size": 1.8, "mean_absolute_difference_in_changes_between_members_as_percent_of_their_mean_size": 88.9}, "rev-vdW-DF2 against r²SCAN+rVV10": {"on_each_member's_sign": {"agree": 2, "disagree": 0}, "on_each_pair's_order": {"agree": 1, "disagree": 0}, "mean_difference": -0.83, "mean_absolute_difference_as_percent_of_the_mean_size": 16.6, "mean_absolute_difference_in_changes_between_members_as_percent_of_their_mean_size": 22.2}, "RPBE against r²SCAN+rVV10": {"on_each_member's_sign": {"agree": 2, "disagree": 0}, "on_each_pair's_order": {"agree": 0, "disagree": 1}, "mean_difference": -1.54, "mean_absolute_difference_as_percent_of_the_mean_size": 30.8, "mean_absolute_difference_in_changes_between_members_as_percent_of_their_mean_size": 200.0}}}]}